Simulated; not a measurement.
{"formula": "K3NaFe2O8", "space_group": "P-3m1", "property": "magnetic ground state among collinear orders", "method": {"name": "r²SCAN+U (U = 2.5 eV on Fe)", "program": "dft", "known_error": "On oxides and halides with a U in our tests, it told rightly whether a magnet has a net moment or is an antiferromagnet in 158 of 184, missed measured ordered moments by 0.3 μB on average, and gave an order to 10 of 11 that really have none. Its competing phases and elements may have used one too. Put on one zero, their energies agreed within 0.13 meV per atom in nine of ten, but about one magnetic run in fifty ended in another state."}, "notes": ["The moments are spins alone, and a site's is that within a sphere whose radius is about 0.4 of its atom's shortest bond.", "A label such as O1 counts that element's sites, in the structure's order.", "In our tests on oxides, the gap in r²SCAN with a U missed measured ones by 0.5 eV on average, and was about as often too wide as too narrow."], "caution": "Some of these results are doubtful; see the notes after them.", "structure": {"cell": {"a": 5.77, "c": 7.485}, "sites": [["K", "1a", 0, 0, 0], ["K", "2d", "1/3", "2/3", 0.3407], ["Na", "1b", 0, 0, 0.5], ["Fe", "2d", "1/3", "2/3", 0.7776], ["O", "2d", "1/3", "2/3", 0.9933], ["O", "6i", 0.1798, 0.8202, 0.6971]], "relaxed_in": "r²SCAN+U (U = 2.5 eV on Fe)", "starting_structure": "a calculated one from the Materials Project"}, "values": {"magnetic_order": "antiferromagnetic", "kind_of_order_is_decided_in_this_method": true, "net_moment_μB_per_formula_unit": 0.0, "site_moments_μB": {"Fe": [1.41, -1.41], "O1": [0.08, -0.08], "O2": [0.07, -0.07]}, "list_of_orders": [{"order": "the ground state's order (spins opposed in 2/3 of the Fe–Fe pairs at 4.71 Å and 2/3 at 5.33 Å)", "energy_meV_per_magnetic_atom": -1.8}, {"order": "spins opposed in 2/3 of the Fe–Fe pairs at 4.71 Å and 1/3 at 5.33 Å", "energy_meV_per_magnetic_atom": -1.8}, {"order": "spins opposed in 1/3 of the Fe–Fe pairs at 4.71 Å and 2/3 at 5.33 Å", "energy_meV_per_magnetic_atom": -1.5}, {"order": "spins opposed in 1/3 of the Fe–Fe pairs at 4.71 Å and 1/3 at 5.33 Å", "energy_meV_per_magnetic_atom": -1.5}, {"order": "spins opposed in all of the Fe–Fe pairs at 4.71 Å and all at 5.33 Å", "energy_meV_per_magnetic_atom": -1.2}, {"order": "parallel spins", "energy_meV_per_magnetic_atom": 0}]}, "ground_state": {"method": "r²SCAN+U", "program": "dft", "energy_above_hull_meV_per_atom": 88}, "notes_on_the_results": {"notes": ["By their coarse meshes of k-points, the list's energies can be several meV off.", "Spins are opposed in 2/3 of the Fe–Fe pairs at 4.71 Å and in 2/3 at 5.33 Å. The spins form alternating (110) layers, 2.9 Å apart.", "This is the lowest state found from 14 collinear starts. The list's distances and energies, per Fe, are from rougher runs with fewer k-points, on the structure relaxed from parallel spins. With the full k-points, and relaxed only where that promised a gain, this state lies 1.8 meV per Fe below parallel spins. Relaxing this order promised next to no gain, so its structure is the one to which the parallel start relaxed. The list leaves out further states, from −1.1 up.", "The electrons with a U may settle in several states, and this is the lowest that a search found in this cell."]}}